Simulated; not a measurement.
{"formula": "MnNiPtAl", "space_group": "I-4m2", "property": "electric field gradients and quadrupole couplings", "method": {"name": "r²SCAN", "program": "our DFT code", "known_error": "These runs use our DFT code's usual PAW data, as the ground state did."}, "notes": ["The gradients are for atoms at rest. Vzz is the tensor's principal value of largest size. A coupling is the size of eQVzz/h, for the isotope's tabulated quadrupole moment Q (Stone, IAEA, INDC(NDS)-0833, 2021).", "Spin–orbit coupling is left out, which can move the gradients at and beside Pt. In our tests it moved some heavy elements' by next to nothing, and Bi's in Bi₂Se₃ by over half.", "We haven't compared a gradient at Pt with measurement, so the known error doesn't cover it.", "The gradients are those of the magnetic state, whose order, uneven filling of the orbitals or slight distortion can give a site a gradient or an asymmetry that the structure's symmetry forbids. Where it makes a site's atoms differ, the largest is given. An NQR line leaves out the hyperfine field of that order, which would split it.", "The remaining notes are on the crystal's structure and ground state.", "r²SCAN can give a metal moments that are too large, or that the real one lacks, and can choose the wrong order."], "caution": "Some of these results are doubtful; see the notes after them.", "values": {"sites": {"Mn": {"Vzz_1e21_V_per_m2": -0.69, "asymmetry": 0.0, "isotope": "55Mn", "quadrupole_coupling_size_MHz": 5.51, "highest_NQR_line_MHz": 1.65}, "Ni": {"Vzz_1e21_V_per_m2": -2.82, "asymmetry": 0.0, "isotope": "61Ni", "quadrupole_coupling_size_MHz": 11.0, "highest_NQR_line_MHz": 5.52}, "Pt": {"Vzz_1e21_V_per_m2": 4.79, "asymmetry": 0.0, "Vzz_axis": "along c"}, "Al": {"Vzz_1e21_V_per_m2": 0.07, "asymmetry": 0.0, "isotope": "27Al", "quadrupole_coupling_size_MHz": 0.251, "highest_NQR_line_MHz": 0.075}}}, "structure": {"cell": {"a": 3.977, "c": 6.768}, "sites": [["Mn", "2a", 0, 0, 0], ["Ni", "2c", 0, 0.5, 0.25], ["Pt", "2d", 0, 0.5, 0.75], ["Al", "2b", 0, 0, 0.5]], "relaxed_in": "r²SCAN", "starting_structure": "a calculated one from the Alexandria database"}, "ground_state": {"method": "r²SCAN", "program": "our DFT code", "energy_above_hull_meV_per_atom": 6, "magnetic_order": "ferromagnetic"}, "notes_on_the_results": {"notes": ["By Löwdin's projections in our DFT code, Pt's d orbitals hold 9.06 electrons, and dxy + dx²−y² − (dxz + dyz)/2 − dz² is −0.03, with z along the axis of Vzz. These counts move charge from anions to cations, so they compare only between sites with like neighbours, and to about 0.03 electron. A positive imbalance makes Vzz more positive, but uneven p orbitals, which aren't counted, often outweigh it.", "The gradient at Pt is what is left of large parts that cancel.", "The gradient at Ni is less sure than the known error says. In our repeats of gradients over 0.3 × 10²¹ V/m² that passed our other checks, our DFT code's and VASP's sizes differed by over a quarter at 17 of 48 sites of Ni, against 4% of the sites of most other elements.", "At Mn, Ni and Al, a coarser mesh of k-points may change the gradient by up to a quarter, or by 0.04 × 10²¹ V/m² where it is small."]}, "run_times": {"this_property": ["Our DFT code, r²SCAN single point with electric field gradients (4 atoms, 19,200 k-points, spin-polarised): 2.1 min on 16 vCPUs (Intel Xeon).", "Our DFT code, r²SCAN single point with electric field gradients on a coarser k-mesh as a check (4 atoms, 7,776 k-points, spin-polarised): 91 s on 4 vCPUs (Intel Xeon).", "Our DFT code, r²SCAN single point (4 atoms, 3,888 k-points, spin-polarised): 1.9 min on 4 vCPUs (AMD EPYC).", "Together these used 47 vCPU-minutes."]}}